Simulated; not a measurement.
{"formula": "Ba2NiWO6", "space_group": "Fm-3m", "property": "surface energy and band edges", "of": {"face": "(1 1 1)", "termination": "half a plane of Ni, with BaO3 at 1.21 Å beneath it as cut"}, "method": {"name": "r²SCAN+U (U = 2.4 eV on Ni and 3 eV on W) on a slab, with HSE06 for the band edges that are marked so", "program": "dft", "known_error": "Magnets with a gap are untested, and on ten faces of other crystals ionisation energies were on average 0.8 eV too low in r²SCAN and 0.4 eV off in HSE06, and up to 1.7 and 1.1 too low. No slab in those tests had a U."}, "notes": ["The slab was started in the crystal's magnetic order, and no other was tried at the face.", "The band edges are the crystal's own, and leave out the face's states in the gap.", "The moments are sizes, for each element's outermost atoms, however deep those lie. Each is within a sphere whose radius is about 0.4 of its atom's shortest bond, so a change in that bond at the face changes the value by that alone.", "The cut leaves half of one plane on each side, and a face that ends in a whole plane can have very different values.", "The cut breaks 21.2 Ba–O (2.86 Å) and 10.6 Ni–O (2.11 Å) bonds per nm², for the two new faces together.", "With a U, the d or f electrons at a face may have several states, and no other was sought.", "The slab is bare and stoichiometric. A learned potential (PET-OMat) chose its cut and starting positions, from which r²SCAN+U relaxed it, with its middle held. A reconstruction may have been missed.", "The values leave out spin–orbit coupling.", "The remaining notes are on the crystal's structure and ground state.", "In our tests on oxides of divalent Mn or Ni, the gap in r²SCAN with a U was mostly too narrow, by up to 1.8 eV.", "r²SCAN+U can choose the wrong magnetic order, or give one to a crystal that really has none."], "structure": {"cell": {"a": 8.087}, "sites": [["Ba", "8c", 0.25, 0.25, 0.25], ["Ni", "4a", 0, 0, 0], ["W", "4b", 0.5, 0.5, 0.5], ["O", "24e", 0.2615, 0, 0]], "relaxed_in": "r²SCAN+U (U = 2.4 eV on Ni and 3 eV on W)", "starting_structure": "a measured one from the Crystallography Open Database", "slab": {"atoms": 120, "thickness_A": 28.0, "surface_cell": {"a": 5.72, "b": 9.9, "gamma": 90.0}}}, "values": {"surface_energy_J_per_m2": 1.07, "ionisation_energy_eV": 4.9, "electron_affinity_eV": 1.25, "ionisation_energy_hse06_eV": 5.51, "electron_affinity_hse06_eV": 0.97, "gap_at_face_eV": 2.39, "filled_surface_states_above_valence_top_eV": 0.28, "empty_surface_states_below_conduction_bottom_eV": 0.97, "tensile_surface_stress_averaged_over_directions_N_per_m": -0.8, "outer_atoms_move_out_from_slab_middle_A": {"Ni": -0.56}, "moment_within_spheres_of_topmost_atoms_μB": {"Ni": 1.5}, "their_moment_within_spheres_in_the_crystal_μB": {"Ni": 1.73}}, "ground_state": {"method": "r²SCAN+U", "program": "dft", "energy_above_hull_meV_per_atom": 0, "magnetic_order": "antiferromagnetic"}, "run_times": {"this_property": ["The learned potential PET-OMat, first guess at the structure, which DFT may not use (20 atoms): 12 s on 4 vCPUs (AMD EPYC).", "The learned potential PET-OMat, screening and relaxations of candidate slabs, 4 runs: from 82 s (at most 96 atoms, 1 face) to 4.5 min (at most 200 atoms, 2 faces) on 16 vCPUs, summing to 10 min.", "r²SCAN+U relaxation in a fixed cell, 8 runs (spin-polarised, cell with vacuum): from 69 s (60 atoms, 6 k-points, 5 steps) to 3.4 min (100 atoms, 6 k-points, 5 steps) on 16 vCPUs (AMD EPYC), summing to 18 min.", "r²SCAN+U single point, 14 runs (spin-polarised): from 28 s (40 atoms, 36 k-points) to 2.9 min (100 atoms, 8 k-points, cell with vacuum) on 16 vCPUs, summing to 22 min.", "r²SCAN+U single point, 2 runs (20 atoms, spin-polarised): 49 s (81 k-points) and 56 s (48 k-points) on 4 vCPUs (AMD EPYC).", "r²SCAN+U single point with band energies, 4 runs (spin-polarised, cell with vacuum): from 4.3 min to 5.8 min (both of those: 100 atoms, 8 k-points, bands at 18 k-points) on 16 vCPUs (AMD EPYC), summing to 21 min.", "r²SCAN+U single point with band energies, 2 runs (20 atoms, bands at 1 k-point, spin-polarised): 17 s (25 k-points) and 22 s (32 k-points) on 4 vCPUs (AMD EPYC).", "HSE06 single point with band energies (20 atoms, 25 k-points, bands at 2 k-points, spin-polarised): 43 s on 16 vCPUs (AMD EPYC).", "HSE06 single point, 2 runs (80 atoms, spin-polarised, cell with vacuum): 96 min (6 k-points) and 2.4 h (4 k-points) on 32 vCPUs (AMD EPYC).", "HSE06 single point, unfinished, 2 runs (60 atoms, 6 k-points, spin-polarised, cell with vacuum): 5.0 h each on 16 vCPUs (AMD EPYC).", "Together these used 308 vCPU-hours.", "These runs were for 4 cuts of its faces together."]}}